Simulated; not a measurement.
{"formula": "AgInP2O7", "space_group": "P2_1/c", "property": "infrared spectrum", "method": {"name": "r²SCAN, from the harmonic vibrations at Γ and the Born charges", "program": "dft", "known_error": "In our tests of r²SCAN on 200 measured infrared and Raman lines of 41 crystals, half of the frequencies were within 1.6% and nine in ten within 7%, soft ones worst, but no intensity was compared with a measurement."}, "notes": ["By symmetry, the optical modes are 33Ag + 33Bg, seen in Raman spectra alone; and 32Au + 31Bu, seen in infrared spectra alone.", "Only a few kinds of bond are examined in naming a mode's motion, so it may also stretch others.", "The lines are at their harmonic, transverse frequencies. Stability away from Γ wasn't calculated. Intensities are areas, averaged over directions and for a mole of the formula as it's written. A relative one has the largest as 100, and is null where symmetry forbids the line. Brackets give the direction of the field that is absorbed. Only the main shares of the kinetic energy are given.", "The remaining notes are on the crystal's structure and ground state.", "r²SCAN puts Cu's and Ag's filled d levels too high, so such a compound's gap is typically 0.8 to 1.5 eV too narrow, and can close."], "structure": {"cell": {"a": 7.504, "b": 8.302, "c": 9.859, "beta": 111.93}, "sites": [["Ag", "4e", 0.2021, 0.0293, 0.1895], ["In", "4e", 0.2453, 0.0041, 0.7461], ["P", "4e", 0.1769, 0.7114, 0.9484], ["P", "4e", 0.4216, 0.2476, 0.0376], ["O", "4e", 0.0439, 0.5889, 0.8465], ["O", "4e", 0.1347, 0.6145, 0.3939], ["O", "4e", 0.1941, 0.7032, 0.1065], ["O", "4e", 0.3251, 0.2156, 0.8751], ["O", "4e", 0.309, 0.1334, 0.5877], ["O", "4e", 0.3785, 0.6627, 0.9368], ["O", "4e", 0.471, 0.0936, 0.1305]], "relaxed_in": "r²SCAN", "starting_structure": "a measured one from the Crystallography Open Database"}, "values": {"infrared_active_lines": 63, "strongest_line_cm-1": 1106, "its_intensity_km_per_mol": 1557, "total_intensity_km_per_mol": 7567, "highest_polar_longitudinal_frequency_cm-1": 1254, "lines": [{"frequency_cm-1": 32, "symmetry": "Ag", "relative_intensity": null, "raman_active": true, "kinetic_energy": "Ag 93%"}, {"frequency_cm-1": 33, "symmetry": "Bu (⊥ b)", "relative_intensity": 0, "raman_active": false, "kinetic_energy": "Ag 83%"}, {"frequency_cm-1": 34, "symmetry": "Au (∥ b)", "relative_intensity": 0, "raman_active": false, "kinetic_energy": "Ag 92%"}, {"frequency_cm-1": 35, "symmetry": "Bg", "relative_intensity": null, "raman_active": true, "kinetic_energy": "Ag 98%"}, {"frequency_cm-1": 47, "symmetry": "Ag", "relative_intensity": null, "raman_active": true, "kinetic_energy": "Ag 72%, O 18%"}, {"frequency_cm-1": 58, "symmetry": "Bg", "relative_intensity": null, "raman_active": true, "kinetic_energy": "Ag 80%"}, {"frequency_cm-1": 59, "symmetry": "Au (∥ b)", "relative_intensity": 0, "raman_active": false, "kinetic_energy": "Ag 76%"}, {"frequency_cm-1": 64, "symmetry": "Bu (⊥ b)", "relative_intensity": 0, "raman_active": false, "kinetic_energy": "Ag 75%"}, {"frequency_cm-1": 67, "symmetry": "Bg", "relative_intensity": null, "raman_active": true, "kinetic_energy": "Ag 63%, O 16%"}, {"frequency_cm-1": 71, "symmetry": "Ag", "relative_intensity": null, "raman_active": true, "kinetic_energy": "O 36%, In 30%, Ag 29%"}, {"frequency_cm-1": 88, "symmetry": "Ag", "relative_intensity": null, "raman_active": true, "kinetic_energy": "O 41%, In 31%, P 16%"}, {"frequency_cm-1": 91, "symmetry": "Au (∥ b)", "relative_intensity": 0, "raman_active": false, "kinetic_energy": "Ag 75%"}, {"frequency_cm-1": 95, "symmetry": "Ag", "relative_intensity": null, "raman_active": true, "kinetic_energy": "Ag 60%, O 29%"}, {"frequency_cm-1": 100, "symmetry": "Au (∥ b)", "relative_intensity": 0, "raman_active": false, "kinetic_energy": "O 54%, In 30%"}, {"frequency_cm-1": 100, "symmetry": "Bg", "relative_intensity": null, "raman_active": true, "kinetic_energy": "In 65%, O 24%"}, {"frequency_cm-1": 102, "symmetry": "Bu (⊥ b)", "relative_intensity": 0, "raman_active": false, "kinetic_energy": "O 64%, P 15%"}, {"frequency_cm-1": 105, "symmetry": "Bg", "relative_intensity": null, "raman_active": true, "kinetic_energy": "O 85%"}, {"frequency_cm-1": 106, "symmetry": "Ag", "relative_intensity": null, "raman_active": true, "kinetic_energy": "O 42%, In 32%"}, {"frequency_cm-1": 112, "symmetry": "Bu (⊥ b)", "relative_intensity": 0, "raman_active": false, "kinetic_energy": "O 63%"}, {"frequency_cm-1": 123, "symmetry": "Bu (⊥ b)", "relative_intensity": 1, "raman_active": false, "kinetic_energy": "Ag 46%, O 42%"}, {"frequency_cm-1": 124, "symmetry": "Bg", "relative_intensity": null, "raman_active": true, "kinetic_energy": "O 47%, In 22%, Ag 17%"}, {"frequency_cm-1": 129, "symmetry": "Au (∥ b)", "relative_intensity": 0, "raman_active": false, "kinetic_energy": "O 59%, P 27%", "motion": "shifts P₂O₇ groups"}, {"frequency_cm-1": 129, "symmetry": "Ag", "relative_intensity": null, "raman_active": true, "kinetic_energy": "O 73%, In 20%", "motion": "bends P₂O₇ groups"}, {"frequency_cm-1": 133, "symmetry": "Bg", "relative_intensity": null, "raman_active": true, "kinetic_energy": "O 58%, Ag 20%"}, {"frequency_cm-1": 139, "symmetry": "Ag", "relative_intensity": null, "raman_active": true, "kinetic_energy": "O 45%, In 38%"}, {"frequency_cm-1": 140, "symmetry": "Au (∥ b)", "relative_intensity": 0, "raman_active": false, "kinetic_energy": "O 61%, In 25%"}, {"frequency_cm-1": 144, "symmetry": "Bu (⊥ b)", "relative_intensity": 3, "raman_active": false, "kinetic_energy": "O 62%, In 23%"}, {"frequency_cm-1": 153, "symmetry": "Bg", "relative_intensity": null, "raman_active": true, "kinetic_energy": "O 81%"}, {"frequency_cm-1": 157, "symmetry": "Ag", "relative_intensity": null, "raman_active": true, "kinetic_energy": "O 71%, P 22%", "motion": "shifts P₂O₇ groups"}, {"frequency_cm-1": 157, "symmetry": "Au (∥ b)", "relative_intensity": 5, "raman_active": false, "kinetic_energy": "O 54%, In 43%"}, {"frequency_cm-1": 160, "symmetry": "Au (∥ b)", "relative_intensity": 0, "raman_active": false, "kinetic_energy": "O 60%, In 23%"}, {"frequency_cm-1": 162, "symmetry": "Bu (⊥ b)", "relative_intensity": 4, "raman_active": false, "kinetic_energy": "O 63%, In 23%"}, {"frequency_cm-1": 163, "symmetry": "Bg", "relative_intensity": null, "raman_active": true, "kinetic_energy": "O 48%, In 34%"}, {"frequency_cm-1": 170, "symmetry": "Bu (⊥ b)", "relative_intensity": 1, "raman_active": false, "kinetic_energy": "O 81%", "motion": "turns P₂O₇ groups"}, {"frequency_cm-1": 173, "symmetry": "Bg", "relative_intensity": null, "raman_active": true, "kinetic_energy": "O 75%, P 20%"}, {"frequency_cm-1": 175, "symmetry": "Au (∥ b)", "relative_intensity": 0, "raman_active": false, "kinetic_energy": "O 56%, In 35%"}, {"frequency_cm-1": 181, "symmetry": "Ag", "relative_intensity": null, "raman_active": true, "kinetic_energy": "O 72%, P 18%"}, {"frequency_cm-1": 182, "symmetry": "Ag", "relative_intensity": null, "raman_active": true, "kinetic_energy": "O 57%, In 25%"}, {"frequency_cm-1": 188, "symmetry": "Bg", "relative_intensity": null, "raman_active": true, "kinetic_energy": "O 57%, In 31%"}, {"frequency_cm-1": 193, "symmetry": "Bu (⊥ b)", "relative_intensity": 9, "raman_active": false, "kinetic_energy": "O 56%, In 35%"}, {"frequency_cm-1": 195, "symmetry": "Au (∥ b)", "relative_intensity": 0, "raman_active": false, "kinetic_energy": "O 68%, P 19%"}, {"frequency_cm-1": 208, "symmetry": "Ag", "relative_intensity": null, "raman_active": true, "kinetic_energy": "In 47%, O 44%"}, {"frequency_cm-1": 210, "symmetry": "Bu (⊥ b)", "relative_intensity": 3, "raman_active": false, "kinetic_energy": "In 49%, O 42%"}, {"frequency_cm-1": 211, "symmetry": "Bg", "relative_intensity": null, "raman_active": true, "kinetic_energy": "O 48%, In 38%"}, {"frequency_cm-1": 211, "symmetry": "Au (∥ b)", "relative_intensity": 0, "raman_active": false, "kinetic_energy": "O 57%, In 26%, P 16%"}, {"frequency_cm-1": 238, "symmetry": "Bu (⊥ b)", "relative_intensity": 2, "raman_active": false, "kinetic_energy": "O 85%"}, {"frequency_cm-1": 240, "symmetry": "Au (∥ b)", "relative_intensity": 2, "raman_active": false, "kinetic_energy": "O 76%", "motion": "bends P₂O₇ groups"}, {"frequency_cm-1": 240, "symmetry": "Ag", "relative_intensity": null, "raman_active": true, "kinetic_energy": "O 75%"}, {"frequency_cm-1": 248, "symmetry": "Bg", "relative_intensity": null, "raman_active": true, "kinetic_energy": "O 60%, In 24%, P 15%"}, {"frequency_cm-1": 252, "symmetry": "Ag", "relative_intensity": null, "raman_active": true, "kinetic_energy": "O 78%"}, {"frequency_cm-1": 252, "symmetry": "Bu (⊥ b)", "relative_intensity": 2, "raman_active": false, "kinetic_energy": "O 61%, In 21%, P 18%"}, {"frequency_cm-1": 268, "symmetry": "Au (∥ b)", "relative_intensity": 2, "raman_active": false, "kinetic_energy": "O 83%", "motion": "bends P₂O₇ groups"}, {"frequency_cm-1": 279, "symmetry": "Bg", "relative_intensity": null, "raman_active": true, "kinetic_energy": "O 80%"}, {"frequency_cm-1": 300, "symmetry": "Ag", "relative_intensity": null, "raman_active": true, "kinetic_energy": "O 81%", "motion": "bends P₂O₇ groups"}, {"frequency_cm-1": 304, "symmetry": "Bu (⊥ b)", "relative_intensity": 5, "raman_active": false, "kinetic_energy": "O 82%", "motion": "bends P₂O₇ groups"}, {"frequency_cm-1": 321, "symmetry": "Au (∥ b)", "relative_intensity": 3, "raman_active": false, "kinetic_energy": "O 86%", "motion": "bends P₂O₇ groups"}, {"frequency_cm-1": 332, "symmetry": "Bg", "relative_intensity": null, "raman_active": true, "kinetic_energy": "O 81%", "motion": "bends P₂O₇ groups"}, {"frequency_cm-1": 338, "symmetry": "Au (∥ b)", "relative_intensity": 2, "raman_active": false, "kinetic_energy": "O 86%", "motion": "bends P₂O₇ groups"}, {"frequency_cm-1": 342, "symmetry": "Bu (⊥ b)", "relative_intensity": 0, "raman_active": false, "kinetic_energy": "O 81%, P 15%", "motion": "bends P₂O₇ groups"}, {"frequency_cm-1": 343, "symmetry": "Ag", "relative_intensity": null, "raman_active": true, "kinetic_energy": "O 88%", "motion": "bends P₂O₇ groups"}, {"frequency_cm-1": 347, "symmetry": "Bg", "relative_intensity": null, "raman_active": true, "kinetic_energy": "O 82%", "motion": "stretches In–O"}, {"frequency_cm-1": 356, "symmetry": "Bu (⊥ b)", "relative_intensity": 2, "raman_active": false, "kinetic_energy": "O 89%", "motion": "bends P₂O₇ groups"}, {"frequency_cm-1": 360, "symmetry": "Ag", "relative_intensity": null, "raman_active": true, "kinetic_energy": "O 86%", "motion": "bends P₂O₇ groups"}, {"frequency_cm-1": 361, "symmetry": "Au (∥ b)", "relative_intensity": 2, "raman_active": false, "kinetic_energy": "O 82%", "motion": "bends P₂O₇ groups"}, {"frequency_cm-1": 365, "symmetry": "Bg", "relative_intensity": null, "raman_active": true, "kinetic_energy": "O 83%", "motion": "bends P₂O₇ groups"}, {"frequency_cm-1": 391, "symmetry": "Au (∥ b)", "relative_intensity": 0, "raman_active": false, "kinetic_energy": "O 94%", "motion": "bends P₂O₇ groups"}, {"frequency_cm-1": 394, "symmetry": "Bg", "relative_intensity": null, "raman_active": true, "kinetic_energy": "O 84%", "motion": "bends P₂O₇ groups"}, {"frequency_cm-1": 401, "symmetry": "Bu (⊥ b)", "relative_intensity": 3, "raman_active": false, "kinetic_energy": "O 88%", "motion": "bends P₂O₇ groups"}, {"frequency_cm-1": 407, "symmetry": "Ag", "relative_intensity": null, "raman_active": true, "kinetic_energy": "O 91%", "motion": "bends P₂O₇ groups"}, {"frequency_cm-1": 424, "symmetry": "Au (∥ b)", "relative_intensity": 0, "raman_active": false, "kinetic_energy": "O 89%", "motion": "bends P₂O₇ groups"}, {"frequency_cm-1": 431, "symmetry": "Bu (⊥ b)", "relative_intensity": 2, "raman_active": false, "kinetic_energy": "O 90%", "motion": "bends P₂O₇ groups"}, {"frequency_cm-1": 434, "symmetry": "Ag", "relative_intensity": null, "raman_active": true, "kinetic_energy": "O 90%", "motion": "bends P₂O₇ groups"}, {"frequency_cm-1": 435, "symmetry": "Bg", "relative_intensity": null, "raman_active": true, "kinetic_energy": "O 96%", "motion": "bends P₂O₇ groups"}, {"frequency_cm-1": 469, "symmetry": "Bu (⊥ b)", "relative_intensity": 0, "raman_active": false, "kinetic_energy": "O 77%, P 23%", "motion": "bends P₂O₇ groups"}, {"frequency_cm-1": 471, "symmetry": "Bg", "relative_intensity": null, "raman_active": true, "kinetic_energy": "O 75%, P 25%", "motion": "bends P₂O₇ groups"}, {"frequency_cm-1": 475, "symmetry": "Au (∥ b)", "relative_intensity": 0, "raman_active": false, "kinetic_energy": "O 73%, P 25%", "motion": "bends P₂O₇ groups"}, {"frequency_cm-1": 476, "symmetry": "Ag", "relative_intensity": null, "raman_active": true, "kinetic_energy": "O 76%, P 21%", "motion": "bends P₂O₇ groups"}, {"frequency_cm-1": 502, "symmetry": "Au (∥ b)", "relative_intensity": 1, "raman_active": false, "kinetic_energy": "O 67%, P 31%", "motion": "bends P₂O₇ groups"}, {"frequency_cm-1": 503, "symmetry": "Bu (⊥ b)", "relative_intensity": 25, "raman_active": false, "kinetic_energy": "O 66%, P 34%", "motion": "bends P₂O₇ groups"}, {"frequency_cm-1": 506, "symmetry": "Ag", "relative_intensity": null, "raman_active": true, "kinetic_energy": "O 70%, P 29%", "motion": "bends P₂O₇ groups"}, {"frequency_cm-1": 507, "symmetry": "Bg", "relative_intensity": null, "raman_active": true, "kinetic_energy": "O 68%, P 31%", "motion": "bends P₂O₇ groups"}, {"frequency_cm-1": 517, "symmetry": "Bg", "relative_intensity": null, "raman_active": true, "kinetic_energy": "O 78%, P 22%", "motion": "bends P₂O₇ groups"}, {"frequency_cm-1": 519, "symmetry": "Ag", "relative_intensity": null, "raman_active": true, "kinetic_energy": "O 71%, P 28%", "motion": "bends P₂O₇ groups"}, {"frequency_cm-1": 520, "symmetry": "Au (∥ b)", "relative_intensity": 0, "raman_active": false, "kinetic_energy": "O 75%, P 24%", "motion": "bends P₂O₇ groups"}, {"frequency_cm-1": 523, "symmetry": "Bu (⊥ b)", "relative_intensity": 8, "raman_active": false, "kinetic_energy": "O 72%, P 27%", "motion": "bends P₂O₇ groups"}, {"frequency_cm-1": 543, "symmetry": "Bu (⊥ b)", "relative_intensity": 6, "raman_active": false, "kinetic_energy": "O 78%, P 22%", "motion": "bends P₂O₇ groups"}, {"frequency_cm-1": 549, "symmetry": "Ag", "relative_intensity": null, "raman_active": true, "kinetic_energy": "O 78%, P 20%", "motion": "bends P₂O₇ groups"}, {"frequency_cm-1": 550, "symmetry": "Au (∥ b)", "relative_intensity": 0, "raman_active": false, "kinetic_energy": "O 77%, P 20%", "motion": "bends P₂O₇ groups"}, {"frequency_cm-1": 551, "symmetry": "Bg", "relative_intensity": null, "raman_active": true, "kinetic_energy": "O 78%, P 21%", "motion": "bends P₂O₇ groups"}, {"frequency_cm-1": 566, "symmetry": "Ag", "relative_intensity": null, "raman_active": true, "kinetic_energy": "O 71%, P 28%", "motion": "bends P₂O₇ groups"}, {"frequency_cm-1": 574, "symmetry": "Bu (⊥ b)", "relative_intensity": 9, "raman_active": false, "kinetic_energy": "O 73%, P 25%", "motion": "bends P₂O₇ groups"}, {"frequency_cm-1": 579, "symmetry": "Au (∥ b)", "relative_intensity": 5, "raman_active": false, "kinetic_energy": "O 77%, P 22%", "motion": "bends P₂O₇ groups"}, {"frequency_cm-1": 583, "symmetry": "Bg", "relative_intensity": null, "raman_active": true, "kinetic_energy": "O 72%, P 25%", "motion": "bends P₂O₇ groups"}, {"frequency_cm-1": 598, "symmetry": "Bu (⊥ b)", "relative_intensity": 7, "raman_active": false, "kinetic_energy": "O 72%, P 27%", "motion": "bends P₂O₇ groups"}, {"frequency_cm-1": 604, "symmetry": "Au (∥ b)", "relative_intensity": 2, "raman_active": false, "kinetic_energy": "O 70%, P 29%", "motion": "bends P₂O₇ groups"}, {"frequency_cm-1": 605, "symmetry": "Bg", "relative_intensity": null, "raman_active": true, "kinetic_energy": "O 73%, P 27%", "motion": "bends P₂O₇ groups"}, {"frequency_cm-1": 608, "symmetry": "Ag", "relative_intensity": null, "raman_active": true, "kinetic_energy": "O 73%, P 25%", "motion": "bends P₂O₇ groups"}, {"frequency_cm-1": 712, "symmetry": "Au (∥ b)", "relative_intensity": 10, "raman_active": false, "kinetic_energy": "P 57%, O 43%", "motion": "stretches P–O symmetrically"}, {"frequency_cm-1": 719, "symmetry": "Bu (⊥ b)", "relative_intensity": 2, "raman_active": false, "kinetic_energy": "P 57%, O 42%", "motion": "stretches P–O symmetrically"}, {"frequency_cm-1": 723, "symmetry": "Ag", "relative_intensity": null, "raman_active": true, "kinetic_energy": "P 56%, O 44%", "motion": "stretches P–O symmetrically"}, {"frequency_cm-1": 734, "symmetry": "Bg", "relative_intensity": null, "raman_active": true, "kinetic_energy": "P 50%, O 49%", "motion": "stretches P–O symmetrically"}, {"frequency_cm-1": 924, "symmetry": "Bu (⊥ b)", "relative_intensity": 61, "raman_active": false, "kinetic_energy": "O 80%, P 20%", "motion": "stretches P–O"}, {"frequency_cm-1": 926, "symmetry": "Bg", "relative_intensity": null, "raman_active": true, "kinetic_energy": "O 81%, P 19%", "motion": "stretches P–O"}, {"frequency_cm-1": 939, "symmetry": "Ag", "relative_intensity": null, "raman_active": true, "kinetic_energy": "O 80%, P 19%", "motion": "stretches P–O"}, {"frequency_cm-1": 941, "symmetry": "Au (∥ b)", "relative_intensity": 5, "raman_active": false, "kinetic_energy": "O 80%, P 20%", "motion": "stretches P–O"}, {"frequency_cm-1": 1011, "symmetry": "Ag", "relative_intensity": null, "raman_active": true, "kinetic_energy": "O 83%, P 16%", "motion": "stretches P–O antisymmetrically"}, {"frequency_cm-1": 1015, "symmetry": "Bg", "relative_intensity": null, "raman_active": true, "kinetic_energy": "O 91%", "motion": "stretches P–O"}, {"frequency_cm-1": 1016, "symmetry": "Au (∥ b)", "relative_intensity": 6, "raman_active": false, "kinetic_energy": "O 83%, P 17%", "motion": "stretches P–O"}, {"frequency_cm-1": 1021, "symmetry": "Bu (⊥ b)", "relative_intensity": 20, "raman_active": false, "kinetic_energy": "O 90%", "motion": "stretches P–O"}, {"frequency_cm-1": 1024, "symmetry": "Au (∥ b)", "relative_intensity": 39, "raman_active": false, "kinetic_energy": "O 79%, P 21%", "motion": "stretches P–O"}, {"frequency_cm-1": 1031, "symmetry": "Bu (⊥ b)", "relative_intensity": 4, "raman_active": false, "kinetic_energy": "O 80%, P 20%", "motion": "stretches P–O"}, {"frequency_cm-1": 1035, "symmetry": "Ag", "relative_intensity": null, "raman_active": true, "kinetic_energy": "O 71%, P 29%", "motion": "stretches P–O"}, {"frequency_cm-1": 1044, "symmetry": "Bg", "relative_intensity": null, "raman_active": true, "kinetic_energy": "O 74%, P 26%", "motion": "stretches P–O"}, {"frequency_cm-1": 1067, "symmetry": "Ag", "relative_intensity": null, "raman_active": true, "kinetic_energy": "O 67%, P 32%", "motion": "stretches P–O antisymmetrically"}, {"frequency_cm-1": 1071, "symmetry": "Au (∥ b)", "relative_intensity": 24, "raman_active": false, "kinetic_energy": "O 69%, P 31%", "motion": "stretches P–O antisymmetrically"}, {"frequency_cm-1": 1073, "symmetry": "Bu (⊥ b)", "relative_intensity": 12, "raman_active": false, "kinetic_energy": "O 61%, P 39%", "motion": "stretches P–O antisymmetrically"}, {"frequency_cm-1": 1087, "symmetry": "Bg", "relative_intensity": null, "raman_active": true, "kinetic_energy": "O 68%, P 32%", "motion": "stretches P–O antisymmetrically"}, {"frequency_cm-1": 1091, "symmetry": "Ag", "relative_intensity": null, "raman_active": true, "kinetic_energy": "O 67%, P 33%", "motion": "stretches P–O"}, {"frequency_cm-1": 1106, "symmetry": "Bu (⊥ b)", "relative_intensity": 100, "raman_active": false, "kinetic_energy": "O 62%, P 38%", "motion": "stretches P–O antisymmetrically"}, {"frequency_cm-1": 1110, "symmetry": "Au (∥ b)", "relative_intensity": 16, "raman_active": false, "kinetic_energy": "O 64%, P 36%", "motion": "stretches P–O antisymmetrically"}, {"frequency_cm-1": 1118, "symmetry": "Bg", "relative_intensity": null, "raman_active": true, "kinetic_energy": "O 60%, P 39%", "motion": "stretches P–O antisymmetrically"}, {"frequency_cm-1": 1125, "symmetry": "Ag", "relative_intensity": null, "raman_active": true, "kinetic_energy": "O 61%, P 39%", "motion": "stretches P–O antisymmetrically"}, {"frequency_cm-1": 1138, "symmetry": "Bg", "relative_intensity": null, "raman_active": true, "kinetic_energy": "O 62%, P 38%", "motion": "stretches P–O antisymmetrically"}, {"frequency_cm-1": 1152, "symmetry": "Bu (⊥ b)", "relative_intensity": 11, "raman_active": false, "kinetic_energy": "O 62%, P 38%", "motion": "stretches P–O antisymmetrically"}, {"frequency_cm-1": 1156, "symmetry": "Au (∥ b)", "relative_intensity": 16, "raman_active": false, "kinetic_energy": "O 63%, P 37%", "motion": "stretches P–O antisymmetrically"}, {"frequency_cm-1": 1174, "symmetry": "Ag", "relative_intensity": null, "raman_active": true, "kinetic_energy": "O 65%, P 35%", "motion": "stretches P–O antisymmetrically"}, {"frequency_cm-1": 1197, "symmetry": "Bu (⊥ b)", "relative_intensity": 24, "raman_active": false, "kinetic_energy": "O 65%, P 35%", "motion": "stretches P–O antisymmetrically"}, {"frequency_cm-1": 1232, "symmetry": "Bg", "relative_intensity": null, "raman_active": true, "kinetic_energy": "O 62%, P 38%", "motion": "stretches P–O antisymmetrically"}, {"frequency_cm-1": 1239, "symmetry": "Au (∥ b)", "relative_intensity": 9, "raman_active": false, "kinetic_energy": "O 60%, P 40%", "motion": "stretches P–O antisymmetrically"}]}, "ground_state": {"method": "r²SCAN", "program": "dft", "energy_above_hull_meV_per_atom": 0, "magnetic_order": "none"}, "notes_on_the_results": {"notes": ["The Born charges, as means over directions and each element's atoms, are 1.37 for Ag, 3.55 for In, 3.66 for P and −1.75 for O. A line's dipole needn't follow from the mean Born charges, since their principal values run from −3.32 to −0.99 for O."]}, "run_times": {"this_property": ["r²SCAN DFPT Γ-point phonons, permittivity and Born charges with their ground state (44 atoms, 20 k-points, further k-points of its own for the field's response): 3.6 min on 16 vCPUs (AMD EPYC)."]}}